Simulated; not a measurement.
{"formula": "C16H12MnN2O4", "space_group": "P-1", "property": "one free layer's structure and bands, and the energy to peel it off the crystal", "method": {"name": "r²SCAN+rVV10, with HSE06 for the gap that is marked so", "program": "dft", "known_error": "Layers with moments or a Hubbard U are all but untested against measurement, and in our tests of r²SCAN+rVV10 on others its exfoliation energies lay within the wide scatter of measurements for three crystals and 35% under the one measurement for a fourth, the gaps of 11 monolayers were on average a fifth narrower than tunnelling spectra give on a substrate (which itself narrows them), and the ionisation energies of three dichalcogenides were within 0.15 eV of the usual values on a substrate, so that with the narrow gaps their affinities came out 0.4 to 0.6 eV too large, while wide-gap BN's ionisation energy was 1.5 eV too small. Those tests were all without HSE06."}, "notes": ["The gap is called direct or indirect in the zone of the layer's magnetic cell.", "Here k is in the reciprocal vectors of the layer's cell.", "The layer's values leave out spin–orbit coupling.", "The free layer keeps the order of spins that it has within the crystal, and no other was tried.", "The shortest contact between the crystal's layers is H–H.", "The layer was relaxed with about 14 Å of vacuum between its images, keeping its symmetry, and wasn't tested for distortions or unstable vibrations. Its cell is converged to about 0.3% by its stress, with any steps made between relaxations in fixed cells.", "The space group and the ground state are the bulk crystal's, as are the sizes of the errors in the later notes, though their warnings about the method hold for the layer too.", "The remaining notes are on the crystal's structure and ground state.", "Without a U, the gap in r²SCAN+rVV10 of a compound with moments on an open d shell can be several times too narrow.", "r²SCAN+rVV10 can choose the wrong magnetic order, or give one to a crystal that really has none."], "caution": "Some of these results are doubtful; see the notes after them.", "structure": {"free_layer": {"layer_group_in_its_standard_setting": "p-1", "cell": {"a": 9.524, "b": 9.745, "gamma": 101.4}, "columns": ["element", "x", "y", "height_Å", "moment_within_its_sphere_μB"], "atoms": [["N", 0.6913, 0.4913, -1.446, -0.01], ["N", 0.6913, 0.9913, -1.446, 0.01], ["N", 0.3087, 0.0087, 1.446, 0.01], ["N", 0.3087, 0.5087, 1.446, -0.01], ["H", 0.7926, 0.2812, -3.764, 0.0], ["H", 0.7926, 0.7812, -3.764, 0.0], ["H", 0.0296, 0.4394, -3.368, 0.0], ["H", 0.0296, 0.9394, -3.368, 0.0], ["H", 0.5817, 0.319, -2.456, 0.0], ["H", 0.5817, 0.819, -2.456, 0.0], ["H", 0.2169, 0.0168, -1.89, 0.0], ["H", 0.2169, 0.5168, -1.89, 0.0], ["H", 0.0705, 0.2636, -1.269, 0.0], ["H", 0.0705, 0.7636, -1.269, 0.0], ["H", 0.8172, 0.1615, -0.552, 0.0], ["H", 0.8172, 0.6615, -0.552, 0.0], ["H", 0.1828, 0.3385, 0.552, 0.0], ["H", 0.1828, 0.8385, 0.552, 0.0], ["H", 0.9295, 0.2364, 1.269, 0.0], ["H", 0.9295, 0.7364, 1.269, 0.0], ["H", 0.7831, 0.4832, 1.89, 0.0], ["H", 0.7831, 0.9832, 1.89, 0.0], ["H", 0.4183, 0.181, 2.456, 0.0], ["H", 0.4183, 0.681, 2.456, 0.0], ["H", 0.9704, 0.0607, 3.368, 0.0], ["H", 0.9704, 0.5606, 3.368, 0.0], ["H", 0.2074, 0.2188, 3.764, 0.0], ["H", 0.2074, 0.7188, 3.764, 0.0], ["Mn", 0.5, 0.0, 0.0, 4.11], ["Mn", 0.5, 0.5, 0.0, -4.11], ["C", 0.8037, 0.3663, -3.052, 0.0], ["C", 0.8037, 0.8663, -3.052, 0.0], ["C", 0.9348, 0.4537, -2.829, 0.0], ["C", 0.9348, 0.9537, -2.829, 0.0], ["C", 0.6847, 0.3878, -2.339, 0.0], ["C", 0.6847, 0.8878, -2.339, 0.0], ["C", 0.9437, 0.0634, -1.911, 0.0], ["C", 0.9437, 0.5634, -1.911, 0.0], ["C", 0.2064, 0.1228, -1.643, 0.0], ["C", 0.2064, 0.6228, -1.643, 0.0], ["C", 0.0778, 0.1588, -1.596, 0.0], ["C", 0.0778, 0.6588, -1.596, 0.0], ["C", 0.3435, 0.217, -1.284, 0.01], ["C", 0.3435, 0.717, -1.284, -0.01], ["C", 0.8172, 0.0781, -1.268, 0.0], ["C", 0.8172, 0.5781, -1.268, 0.0], ["C", 0.1828, 0.4219, 1.268, 0.0], ["C", 0.1828, 0.9219, 1.268, 0.0], ["C", 0.6565, 0.283, 1.284, -0.01], ["C", 0.6565, 0.783, 1.284, 0.01], ["C", 0.9222, 0.3412, 1.596, 0.0], ["C", 0.9222, 0.8412, 1.596, 0.0], ["C", 0.7936, 0.3772, 1.643, 0.0], ["C", 0.7936, 0.8772, 1.643, 0.0], ["C", 0.0563, 0.4366, 1.911, 0.0], ["C", 0.0563, 0.9366, 1.911, 0.0], ["C", 0.3153, 0.1122, 2.339, 0.0], ["C", 0.3153, 0.6122, 2.339, 0.0], ["C", 0.0652, 0.0463, 2.829, 0.0], ["C", 0.0652, 0.5463, 2.829, 0.0], ["C", 0.1963, 0.1337, 3.052, 0.0], ["C", 0.1963, 0.6337, 3.052, 0.0], ["O", 0.4514, 0.16, -1.185, 0.01], ["O", 0.4514, 0.66, -1.185, -0.01], ["O", 0.3475, 0.3464, -1.122, -0.01], ["O", 0.3475, 0.8464, -1.122, 0.01], ["O", 0.6525, 0.1536, 1.122, 0.01], ["O", 0.6525, 0.6536, 1.122, -0.01], ["O", 0.5486, 0.34, 1.185, -0.01], ["O", 0.5486, 0.84, 1.185, 0.01]], "relaxed_in": "r²SCAN+rVV10"}, "bulk_crystal": {"cell": {"a": 4.914, "b": 7.838, "c": 9.495, "alpha": 69.05, "beta": 79.76, "gamma": 74.23}, "sites": [["N", "2i", 0.0412, 0.8127, 0.8503], ["H", "2i", 0.0746, 0.5218, 0.5915], ["H", "2i", 0.136, 0.7397, 0.3512], ["H", "2i", 0.2514, 0.5176, 0.1716], ["H", "2i", 0.2754, 0.3137, 0.0172], ["H", "2i", 0.3557, 0.9262, 0.7035], ["H", "2i", 0.3944, 0.1827, 0.5214], ["Mn", "1a", 0, 0, 0], ["C", "2i", 0.059, 0.607, 0.6619], ["C", "2i", 0.1216, 0.415, 0.2068], ["C", "2i", 0.1286, 0.3068, 0.1175], ["C", "2i", 0.2203, 0.8297, 0.7248], ["C", "2i", 0.2317, 0.7355, 0.623], ["C", "2i", 0.3385, 0.7696, 0.3529], ["C", "2i", 0.4111, 0.7751, 0.4806], ["C", "2i", 0.5027, 0.8167, 0.2027], ["O", "2i", 0.2487, 0.1601, 0.8092], ["O", "2i", 0.3783, 0.8282, 0.0924]], "relaxed_in": "r²SCAN+rVV10", "starting_structure": "a measured one from the Crystallography Open Database"}}, "values": {"exfoliation_energy_meV_per_Å2": 15.5, "exfoliation_energy_meV_per_atom": 20, "layer_band_gap_eV": 1.14, "layer_gap_is_direct": null, "layer_least_direct_gap_eV": 1.14, "layer_least_direct_gap_at": "k = (0.5, 0)", "layer_band_gap_hse06_eV": 2.63, "layer_ionisation_energy_eV": 3.83, "layer_electron_affinity_eV": 2.69, "layer_magnetic_order": "antiferromagnetic", "layer_thickness_between_outermost_nuclei_Å": 7.53, "layer_strain_when_freed_percent": {"least": -1.6, "greatest": 0.7}, "layer_spacing_in_the_crystal_Å": 7.13, "shortest_contact_between_layers_Å": 2.16}, "ground_state": {"method": "r²SCAN+rVV10", "program": "dft", "energy_above_hull_meV_per_atom": 219, "magnetic_order": "antiferromagnetic"}, "notes_on_the_results": {"notes": ["The layer's gap comes out indirect, with its valence top at k = (0.5, −0.5) and its conduction bottom at k = (0.5, 0), but by under 0.1 eV, too little for the method to settle.", "In HSE06, by the DFT code, at the same positions and without spin–orbit coupling, the layer's gap is 2.63 eV. The crystal's gap in HSE06 is 2.66 eV.", "The cell given is the layer's magnetic one, with 2 times the area of its chemical cell."]}, "run_times": {"this_property": ["r²SCAN+rVV10 single point, 12 runs (70 atoms, spin-polarised): from 20 s to 49 s (both of those: 36 k-points) on 16 vCPUs, summing to 5.6 min.", "r²SCAN+rVV10 relaxation in a fixed cell, 8 runs (70 atoms, spin-polarised): from 51 s (9 k-points, cell with vacuum, 6 steps) to 2.0 min (9 k-points, cell with vacuum, 11 steps) on 16 vCPUs (AMD EPYC), summing to 9.4 min.", "r²SCAN+rVV10 single point with band energies, 2 runs (70 atoms, 9 k-points, spin-polarised, cell with vacuum): 79 s (bands at 28 k-points) and 98 s (bands at 38 k-points) on 16 vCPUs (AMD EPYC).", "HSE06 single point with band energies, 2 runs (70 atoms, bands at 2 k-points, spin-polarised): 51 s (12 k-points) and 88 s (4 k-points, cell with vacuum) on 32 vCPUs (AMD EPYC).", "Together these used 6.0 vCPU-hours."]}}